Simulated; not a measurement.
{"formula": "Pd3PtAs8", "space_group": "R-3", "property": "band gap", "method": {"name": "HSE06, without phonons or spin–orbit coupling, but for the values that name the coupling", "program": "dft", "known_error": "In our tests HSE06 closed several narrow gaps, of up to 0.3 eV, and an optical one of 0.75 eV. A zero can also be false where the real crystal has a lower symmetry."}, "structure": {"cell": {"a": 8.513, "c": 10.444}, "sites": [["Pd", "9d", 0.5, 0, 0.5], ["Pt", "3b", 0, 0, 0.5], ["As", "6c", 0, 0, 0.116], ["As", "18f", 0.012, 0.2554, 0.3717]], "relaxed_in": "r²SCAN", "starting_structure": "a guess, made by putting other elements into another crystal's structure, and relaxing or resizing it with learned potentials"}, "values": {"band_gap_eV": 0.0, "band_gap_with_spin_orbit_eV": 0.0}, "ground_state": {"method": "r²SCAN", "program": "dft", "energy_above_hull_meV_per_atom": 0, "band_gap_eV": 0.0, "band_gap_with_spin_orbit_eV": 0.0, "magnetic_order": "none"}, "notes_on_the_results": {"notes": ["The valence and conduction bands overlap, by at least 0.51 eV.", "When HSE06 is made self-consistent with spin–orbit coupling, any gap is still under 0.05 eV."]}, "run_times": {"this_property": ["HSE06 single point with band energies (12 atoms, 81 k-points, bands at 5 k-points): 50 s on 16 vCPUs (AMD EPYC).", "HSE06+SOC single point with band energies (12 atoms, 81 k-points, bands at 2 k-points): 5.9 min on 32 vCPUs (Intel Xeon).", "Together these used 3.4 vCPU-hours."]}}